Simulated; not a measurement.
{"formula": "KAl3(SO4)2(OH)6", "space_group": "R-3m", "property": "relaxed structure and ground state", "method": {"name": "AM05", "program": "VASP 6.6.1", "in_general": "The crystal is relaxed with density functional theory in VASP, a plane-wave PAW code, using AM05, a GGA functional, with spin. DFT starts from a learned potential's guess (PET-MAD or PET-OMat) where that lies near the starting structure, and from the starting structure too where the guess goes far. A few collinear magnetic orders are tried wherever a moment survives, and the relaxation keeps the starting symmetry unless such an order lowers it. All this is at 0 K, for perfectly ordered crystals, without zero-point energy, spin–orbit coupling, a Hubbard U or long-range dispersion forces. VASP gives the energies, forces and stresses, and our own optimiser moves the atoms and the cell, with the stress corrected for the finite cutoff."}, "values": {"volume_Å3_per_atom": 9.54, "density_g_per_cm3": 2.77, "band_gap_eV": 5.66, "least_direct_gap_eV": 6.17, "magnetic_order": "none"}, "structure": {"cell": {"a": 7.024, "c": 17.409}, "sites": [["K", "3a", 0, 0, 0], ["Al", "9d", 0.5, 0, 0.5], ["H", "18h", 0.1367, 0.8633, 0.5543], ["S", "6c", 0, 0, 0.3024], ["O", "6c", 0, 0, 0.3867], ["O", "18h", 0.1153, 0.8847, 0.7268], ["O", "18h", 0.1262, 0.8738, 0.14]], "relaxed_in": "AM05", "starting_structure": "a measured one from the Crystallography Open Database", "before_relaxation": {"space_group": "R-3m", "cell": {"a": 7.02, "c": 17.223}, "sites": [["K", "3a", 0, 0, 0], ["Al", "9d", 0.5, 0, 0.5], ["H", "18h", 0.1593, 0.8407, 0.5467], ["S", "6c", 0, 0, 0.3029], ["O", "6c", 0, 0, 0.3871], ["O", "18h", 0.1155, 0.8845, 0.7266], ["O", "18h", 0.1259, 0.8741, 0.1426]]}}, "measured": ["Measured at an unlisted temperature: a = 7.020 Å and c = 17.223 Å (Neues Jahrbuch für Mineralogie, Monatshefte, page 406, 1976; COD 9009284). The relaxed volume is 1.2% larger. In the measured cell, the relaxed fractional coordinates put every atom but H within 0.05 Å of its measured place, and every H within 0.31 Å. A measured place of H is often rough, above all where it was found with X-rays, which hardly see H and put it too near the atom that it is bonded to."], "notes_on_the_results": {"notes": ["Relaxed KAl₃(SO₄)₂(OH)₆: space group R-3m, 26 atoms in the primitive cell, 9.54 Å³ per atom, 2.77 g/cm³", "Neighbours: K has 12 O (6 at 2.85 and 6 at 2.88 Å) [distorted KO₁₂ icosahedron]. Al has 6 O (4 at 1.89 and 2 at 1.96 Å) [AlO₆ octahedron]. H has 1 O at 0.98 Å, and faces 1 O at 1.95 Å (O–H···O 178°). S has 4 O (1 at 1.47 and 3 at 1.49 Å). O1 has 1 S at 1.47 Å. O2 has 1 S at 1.49 Å, 1 Al at 1.96 Å (S–O–Al 129°) and 1 K at 2.85 Å. O3 has 1 H at 0.98 Å, 2 Al at 1.89 Å (Al–O–Al 137°) and 1 K at 2.88 Å. The shortest Al–Al distance is 3.51 Å and K–Al 3.54 Å.", "DFT ends in this structure both from the starting structure and from a learned potential's guess.", "Elemental S couldn't be calculated in AM05, so there is no formation energy.", "Elemental O couldn't be calculated in AM05, so there is no formation energy.", "Magnetism: no moments survive from a start with parallel spins.", "Band gap (AM05): 5.66 eV, indirect, from the zone-boundary point k = (0.5, 0, 0.5) to Γ. The least direct gap is 6.17 eV, at a point near k = (0.1, 0, 0.08). Here k is in the reciprocal axes of the conventional cell."]}, "run_times": {"this_calculation": ["VASP, AM05 single point, 3 runs (26 atoms): from 42 s (108 k-points) to 2.3 min (3×3×3 k-mesh, spin-polarised, light settings) on 32 vCPUs (AMD EPYC), summing to 3.9 min.", "The learned potential PET-OMat, finite-difference Hessian to precondition DFT's relaxation, 2 runs (26 atoms): 11 to 19 s each on 4 vCPUs (Intel Xeon).", "VASP, AM05 relaxation, 2 runs (26 atoms): 1.8 min (3×3×3 k-mesh, 4 steps) and 6.5 min (16 k-points, 17 steps) on 32 vCPUs.", "VASP, AM05 single point with band energies (26 atoms, 50 k-points, bands at 66 k-points): 86 s on 32 vCPUs (AMD EPYC).", "Together these used 7.3 vCPU-hours."]}}